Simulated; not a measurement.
{"step": "SiH3F* → SiH2F* + H*", "face": "TaSi₂(10-12)", "about": "Part of a network of reactions for the thermal atomic layer deposition of TaSi2 on itself. The slab was cut from the crystal at rev-vdW-DF2's lattice (a = 4.800, c = 6.586 Å), and is 7.6 Å thick, with its lowest 52% of atoms held and Si outermost. In rev-vdW-DF2 it had the lowest surface energy of 24 endings of 6 low-index faces that aren't polar, each in its smallest cell, at chemical potentials midway between those of the film's equilibria with its two neighbouring solids. In rev-vdW-DF2's tests of this slab with Cl, CO and an adatom, a finer k-mesh than the energies' moved an energy of adsorption by up to 0.009 eV (0.6%), a wider cell (where the site was the same) by 0.01 eV (0.7%), and more held layers by 0.06 eV (3.8%), where the percentages are of those energies' mean size.", "method": "Plane-wave PAW DFT in our DFT code. rev-vdW-DF2 made the structures and vibrations, from starts that learned potentials proposed, and r²SCAN+rVV10, optB88-vdW and RPBE are single points on those structures. optB88-vdW is close kin to rev-vdW-DF2, so their agreement shows little, and RPBE has no dispersion, so it binds large fragments too weakly. A star marks what is adsorbed. Each fragment is alone in its cell on a clean face, where a film that grows is crowded and rough. Energies are electronic, with no zero-point energy unless they say so. The slab is Ta27Si60, with its lowest 45 atoms held, in a cell of 1.53 nm² by 22.5 Å, with a dipole correction. Its k-mesh is 2×2 shifted for structures and 3×3 shifted for energies, which are extrapolated from a Gaussian smearing of 0.2 eV. Each energy had a search for lower electronic states. rev-vdW-DF2's also tested for a magnet, and the other methods have spin only where it found one. Wavenumbers are with the slab held still, so by the reduced mass the stretch of a bond to one of its atoms is too low, by up to about half where that atom is much the lighter. Reactants and products are each at their lowest found, and apart, from runs that aren't among those timed here. For a metal complex that any cycle doses, a whole silane, H2, O2, O3 and N2O, that is only among the forms in which it lands from the gas. Free molecules and solids were relaxed in rev-vdW-DF2 too, in cells and meshes of their own, and each method has one cutoff for them and the slab. Atoms count as bonded within 1.22 times the sum of their covalent radii plus 0.1 Å, and hollows of different stacking aren't told apart.", "search": "The learned potential PET-MAD began 18 scans and 40 guesses with the bonds half made, and refined the lowest, which it also tried at 24 other places. Another learned potential climbed from 32 copies of the lowest tops. DFT tried 3 of the lowest paths, and a lower one may exist. Moves between sites and conformers are taken to be faster than the step. One calculator jumped between all these structures, which is the likely cause of any warning on its trajectory's energy.", "known_errors": ["Against 15 barriers of small molecules on Ru, Rh, Ir and NiAl, derived from measurements (three are those of functionals that match molecular beams, one of them RPBE), the mean absolute error was 0.41 eV (46% of the mean size) in rev-vdW-DF2, 0.50 (55%) in r²SCAN+rVV10, 0.35 (39%) in optB88-vdW and 0.16 (18%) in RPBE. On average rev-vdW-DF2 put the 7 from the gas 0.56 eV (77%) too low, the 5 splittings on the surface 0.29 eV (31%) too low and the 3 recombinations 0.28 eV (22%) too high. In rev-vdW-DF2, 29 differences between them of over 0.2 eV (0.87 on average) were 58% off, and 86% had the right sign. So rev-vdW-DF2 missed our pass mark (0.2 eV and 25%, with differences under 50% off and 85% right in sign). RPBE met it. Trends between faces are barely tested. No measured case had a halogen, a precursor or a large ligand, or was on Mo or a silicide.", "A random 162 steps were searched again on PET-MAD alone, about three times as hard and from another seed. In rev-vdW-DF2 its top was over 0.1 eV lower (about 14% of a typical barrier) in 24, and that much higher in 11. Only 10 of the lower ones were converged saddles that lead to the products, and those were at most 0.5 eV lower.", "As a test of the program alone, VASP made r²SCAN+rVV10 single points on the same structures for 1099 steps of smaller fragments without spin. Its barriers differed from our DFT code's by a mean 0.004 eV (0.6% of their mean size), and by at most 0.03."], "outcome": "The top is a saddle that was converged on DFT's forces, with a negative curvature along its mode. DFT relaxations from its two sides gave the structures before and after it. Those could stop at 0.05 eV/Å, so either may be a shelf and no true minimum.", "top_above_the_reactants_eV": {"rev-vdW-DF2": 0.07, "r²SCAN+rVV10": 0.09, "optB88-vdW": 0.09, "RPBE": 0.08, "range": "0.02 eV, of values near zero (0.02 eV without RPBE)"}, "top_above_the_free_molecule_eV": {"rev-vdW-DF2": -0.91, "r²SCAN+rVV10": -1.03, "optB88-vdW": -0.74, "RPBE": -0.25, "range": "0.78 eV, 106% of their mean size (0.29 eV without RPBE)", "signs": "agree"}, "reaction_energy_eV": {"rev-vdW-DF2": -0.25, "r²SCAN+rVV10": -0.31, "optB88-vdW": -0.31, "RPBE": -0.24, "range": "0.07 eV, 25% of their mean size (0.06 eV without RPBE)", "signs": "agree"}, "rates": {"about": "By transition-state theory, at kT/h over the highest in free energy of the top and the two sides, with no tunnelling, diffusion or count of equivalent paths. Where two fragments meet, a constant is per site, and is to be multiplied by both coverages. The adsorbate's atoms vibrate harmonically on a rigid slab, with imaginary modes and those under 50 cm⁻¹ raised to that, which understates the entropy of what is loosely bound.", "°C": [200, 300, 400], "forward": {"rev-vdW-DF2_zero_point_change_to_the_top_eV": -0.06, "rev-vdW-DF2_prefactor_over_the_top_at_300_°C_per_s": "1.1e+13", "log10_rate_constant_per_s": {"rev-vdW-DF2": [12.9, 13.0, 13.0], "r²SCAN+rVV10": [12.7, 12.8, 12.9], "optB88-vdW": [12.7, 12.8, 12.9], "RPBE": [12.8, 12.9, 13.0], "range": [0.2, 0.2, 0.1], "range_without_RPBE": [0.2, 0.2, 0.1]}}, "backward": {"rev-vdW-DF2_zero_point_change_to_the_top_eV": -0.05, "rev-vdW-DF2_prefactor_over_the_top_at_300_°C_per_s": "6.3e+12", "log10_rate_constant_per_s": {"rev-vdW-DF2": [9.9, 10.5, 10.9], "r²SCAN+rVV10": [9.0, 9.7, 10.2], "optB88-vdW": [9.0, 9.7, 10.2], "RPBE": [9.9, 10.5, 10.9], "range": [0.9, 0.8, 0.7], "range_without_RPBE": [0.9, 0.8, 0.7]}}, "from_the_gas": {"about": "Of an ideal gas that is trapped at every collision, and then either leaves or takes this step, on 15 sites a nm².", "collisions_per_site_and_s_at_10_Pa": [11000.0, 10000.0, 9600.0], "log10_chance_per_collision": {"rev-vdW-DF2": [0.0, 0.0, 0.0], "r²SCAN+rVV10": [0.0, 0.0, 0.0], "optB88-vdW": [0.0, 0.0, 0.0], "RPBE": [-1.0, -1.4, -1.6], "range": [1.0, 1.4, 1.6], "range_without_RPBE": [0.0, 0.0, 0.0]}}}, "in_rev-vdW-DF2": {"apart": {"SiH3F*": "Si to 1 Si and 2 Ta; H to 1 Ta (×2)", "SiH2F*": "Si to 1 Si and 1 Ta; H to 1 Ta", "H*": "H to 1 Si and 1 Ta"}, "along_the_path": {"before": {"eV_against_the_top_on_the_structures_mesh": -0.07, "parting_Si2–H4_Å": 1.71, "bonded": "Si to 1 Si and 2 Ta; H to 1 Ta (×2)"}, "top": {"eV_against_the_top_on_the_structures_mesh": 0.0, "parting_Si2–H4_Å": 2.07, "bonded": "Si to 1 Si and 2 Ta; H to 1 Ta (×2)"}, "after": {"eV_against_the_top_on_the_structures_mesh": -0.2, "parting_Si2–H4_Å": 2.77, "bonded": "Si to 1 Si and 2 Ta; H to 1 Ta; H to 1 Si and 1 Ta"}}, "at_the_top": {"bonds_to_the_slab_Å": {"Si2–Ta(s)": [2.62, 2.79], "Si2–Si(s)": [2.65], "H3–Ta(s)": [1.92], "H4–Ta(s)": [1.86]}, "own_bonds_Å": {"F1–Si2": 1.64, "Si2–H3": 1.66, "Si2–H5": 1.5}, "bader_charge_e": -0.71, "bader_charges_e": {"F1": -0.88, "Si2": 1.78, "H3": -0.61, "H4": -0.36, "H5": -0.63}, "work_function_eV": {"clean": 4.94, "with_it": 4.98}, "d_band_centre_of_the_bonded_atoms_when_clean_eV": 0.62, "largest_move_of_a_slab_atom_Å": 0.16, "wavenumbers_cm-1": "520i 92 113 187 230 290 503 587 687 763 806 1294 1447 1546 2123", "structure_Å": "F1 0.00 0.00 2.10; Si2 1.29 0.54 1.25; H3 2.23 -0.82 1.22; H4 0.85 2.46 0.59; H5 2.10 1.18 2.33; Ta(s) 1.03 1.69 -1.10; Ta(s) 2.38 -1.16 -0.66; Si(s) 3.50 1.26 -0.02"}}, "run_times": ["a search for a fragment's poses with the learned potential PET-MAD (92 atoms): 232 s on 16 vCPUs (AMD EPYC).", "a search for a step's saddles with the learned potential PET-MAD (92 atoms): 421 s on 16 vCPUs (AMD EPYC).", "rev-vdW-DF2 search for a saddle and its ends in our DFT code, with the learned potential PET-MAD choosing the steps (92 atoms): 804 s on 16 vCPUs (AMD EPYC).", "rev-vdW-DF2 relaxation of a slab in our DFT code (87 atoms): 36 s on 16 vCPUs (AMD EPYC).", "rev-vdW-DF2 single point on a slab in our DFT code, with a search for lower electronic states, 3 runs (87 to 92 atoms): 24 to 279 s each on 16 vCPUs (AMD EPYC).", "r²SCAN+rVV10 single point on a slab in our DFT code, with a search for lower electronic states, 2 runs (87 to 92 atoms): 109 to 162 s each on 16 vCPUs (AMD EPYC).", "optB88-vdW single point on a slab in our DFT code, with a search for lower electronic states, 2 runs (87 to 92 atoms): 45 to 47 s each on 16 vCPUs (AMD EPYC).", "RPBE single point on a slab in our DFT code, with a search for lower electronic states, 2 runs (87 to 92 atoms): 39 to 43 s each on 16 vCPUs (AMD EPYC).", "searches for saddles and their ends with a learned potential, and not DFT (92 atoms): 18 s on one shared H100.", "rev-vdW-DF2 force constants of an adsorbate by finite differences in our DFT code (92 atoms): 412 s on 16 vCPUs (AMD EPYC)."]}